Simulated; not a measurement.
{"what": "The least recoil energy that knocks NH off a surface, as in sputtering and in the ion step of plasma atomic layer etching", "surface": "β-Si₃N₄(0001) with 6.0 F and 6.0 NH per nm²", "kick": "It's given to the group NH, led by its N, 50° from the outward normal, towards one azimuth that was drawn at random from those with no atom straight ahead. All its atoms get the same velocity, whereas a real collision usually hits one. Of a recoil of the N alone, only 93% would be the motion of the group as a whole, so its threshold could be quite different.", "series": "Other records change the material, its ending, the modifier, its coverage, the kicked atoms or the angle.", "method": "Born–Oppenheimer molecular dynamics in plane-wave PAW DFT, with r²SCAN in VASP, a cutoff of 400 eV and no dipole correction. It has Γ alone, Gaussian smearing of 0.08 eV, whose free energy it follows, and the PAW files F, H, N and Si.", "search": "The kicked atoms are given one common velocity, and the rest start still, at 0 K. Velocity Verlet moves them on VASP's forces, with no thermostat and a time step that keeps each move under about 0.1 Å. As bonds stretch, the electrons are solved again from spin-polarised starts, and a lower state is taken. A trial near the threshold then goes back to about where that state became the lower. The energy that it still gains is added to the outward motion of the kicked atoms and their ligands. A trial ends once the leading atom has turned back, or has come clear, with whatever it carries, by 2.5 Å more than the covalent radii's sum and at least 4 Å, or by 0.8 Å less once it's over the whole slab and pulled by under 0.2 eV/Å. One that does neither in 1.6 ps or 700 steps, or that nears the slab's next image, counts as not leaving. One that is clear counts as leaving if it has energy to spare. That is its kinetic energy along the normal, less the binding that remains and the numerical drift of the total energy, of which a hot molecule, or one with atoms that weren't kicked, is charged only its rise's share. The binding comes from the slab and the fragment calculated apart, each neutral and as it stands. Kicks are tried until one that takes it off and one that doesn't lie within 6%. That assumes that a stronger kick never does less, which can fail where the atom runs into others or can take them with it. Where that seemed likely, a weaker kick was tried too.", "limits": "This is one site and one direction, and counts only the first flight. What leaves is taken to be neutral, and the electrons stay in their lowest state that was found. Their total spin is free to change, which a real flight may be too quick for, and would then cost more. There are no vibrations, which would spread the threshold, and no spin–orbit coupling, which would lower it for a heavy open-shell atom. It isn't the ion energy at which sputtering begins, since an ion passes on only part of its energy, and that has to be turned outwards.", "check_against_measurements": "Three thresholds in r²SCAN were checked against electron-beam damage. A threshold's largest part is the energy to free an atom, which was checked by 24 elements' cohesive energies, without zero-point or spin–orbit terms. In r²SCAN those are a mean of 0.36 eV (6%) off, and the differences between elements 0.51 eV (25%), of which 94% have the right sign. The three thresholds meet the marks that were set beforehand, and those differences miss theirs, of 20%. Neither check has a surface of this sort, so it's unchecked.", "slab": "F₉H₂₇N₆₀Si₄₅, over 150 Å². The slab was cut from the bulk crystal, with five atomic planes. Its lowest layers are held at the bulk's places, and their cut bonds are capped with H. Its top was annealed with the learned potential PET-MAD-S 1.6, and r²SCAN+rVV10 then chose among several forms. The crystal's own narrow channels run straight through the slab, to its held back. Its lowest empty level lies at its back. Its lattice is r²SCAN+rVV10's, from our DFT code. Its free atoms were relaxed in r²SCAN in VASP, to a largest force of 0.04 eV/Å.", "threshold_in_r²SCAN": {"eV": 11.4, "between_eV": [11.21, 11.63], "found": "as the middle of those two kicks, to within 1.8%", "the_N_leaves_just_above_it_as": "NH", "ratio_to_the_frozen_removal_energy": 1.5}, "the_kicked_atoms": {"about": "In r²SCAN, before the kick. Bonds are judged by distance, up to 1.25 times the covalent radii's sum, but none is counted between a compound's cations, and only one for an H on a non-metal. Bader's charges scatter by about 0.1 e between like atoms.", "kicked_mass_Da": 15.0, "depth_of_the_N_under_the_highest_atom_Å": 1.32, "bonds_to_the_rest_Å": {"N–Si": [1.69, 1.71]}, "bonds_within_the_group_Å": {"N–H": [1.02]}, "Bader_charges_e": {"the_kicked_N": -1.98, "the_whole_group": -1.51, "mean_of_the_atoms_that_hold_it": {"Si": 3.1}}, "the_slab's_gap_on_these_k_points_eV": 4.95}, "frozen_removal_energy": {"about": "The energy to take the kicked atoms far away with every atom frozen, theirs and the slab's, as single points on the r²SCAN structure. The slab and the free atoms are each neutral, and each the lowest that a few starting spins led to. The other methods start from r²SCAN's electronic states, and only rVV10 has long-range dispersion. Nothing relaxes, so it's more than a desorption energy.", "eV": {"r²SCAN": 7.62, "r²SCAN+rVV10": 7.74, "PBEsol": 7.86, "RPBE": 6.87, "HSE06": 7.58}, "the_methods": "agree that it costs energy", "spread_eV": 0.99, "spread_%_of_r²SCAN's": 13.0, "moments_in_r²SCAN_μB": {"free NH": 2, "the slab that is left": 0.0}}, "trials_in_r²SCAN": [{"kick_eV": 10.24, "outcome": "the N turned back", "after_fs": 37, "steps_calculated": 40, "highest_rise_of_the_group's_centre_Å": 0.91, "gained_by_changes_of_spin_state_eV": 0.03, "drift_of_the_total_energy_%_of_the_kick": 0.4}, {"kick_eV": 10.8, "outcome": "the N turned back", "after_fs": 39, "steps_calculated": 40, "highest_rise_of_the_group's_centre_Å": 1.0, "gained_by_changes_of_spin_state_eV": 0.03, "drift_of_the_total_energy_%_of_the_kick": 0.5}, {"kick_eV": 11.21, "outcome": "the N turned back", "after_fs": 46, "steps_calculated": 44, "highest_rise_of_the_group's_centre_Å": 1.07, "gained_by_changes_of_spin_state_eV": 0.03, "drift_of_the_total_energy_%_of_the_kick": 0.4}, {"kick_eV": 11.63, "outcome": "NH leaves", "after_fs": 115, "steps_calculated": 90, "highest_rise_of_the_group's_centre_Å": 3.9, "kinetic_energy_along_the_normal_eV": 1.24, "binding_that_remains_eV": 0.05, "spare_eV": 1.15, "gained_by_changes_of_spin_state_eV": 0.05, "drift_of_the_total_energy_%_of_the_kick": 0.8}, {"kick_eV": 13.22, "outcome": "NH leaves", "after_fs": 96, "steps_calculated": 98, "highest_rise_of_the_group's_centre_Å": 4.64, "kinetic_energy_along_the_normal_eV": 2.59, "binding_that_remains_eV": 0.03, "spare_eV": 2.51, "gained_by_changes_of_spin_state_eV": 0.19, "drift_of_the_total_energy_%_of_the_kick": 0.7}, {"kick_eV": 17.06, "outcome": "NH leaves", "after_fs": 77, "steps_calculated": 100, "highest_rise_of_the_group's_centre_Å": 5.21, "kinetic_energy_along_the_normal_eV": 3.81, "binding_that_remains_eV": 0.04, "spare_eV": 3.72, "gained_by_changes_of_spin_state_eV": 0.38, "drift_of_the_total_energy_%_of_the_kick": 0.5}], "the_slowest_flight_that_left": {"about": "In r²SCAN, after the kick of 11.63 eV. The rise, the kinetic energy and the pull are along the normal, for the centre of mass of the kicked atoms with any ligands that hung on them, less any that have broken away. Their moment is that within the PAW spheres, which hold only part of it.", "columns": ["fs", "rise_Å", "kinetic_energy_eV", "the_cell's_potential_energy_eV", "pull_back_eV_per_Å", "moment_μB"], "rows": [[7.16, 0.52, 2.75, 4.75, 7.19, 0.0], [19.71, 1.01, 0.59, 8.39, 2.11, 1.05], [43.71, 1.51, 0.34, 8.3, -0.5, 1.23], [64.84, 2.02, 0.61, 8.48, -0.76, 1.25], [80.56, 2.52, 1.0, 8.63, -0.69, 1.26], [94.06, 3.04, 1.23, 8.39, -0.17, 1.26], [106.51, 3.54, 1.25, 8.65, 0.02, 1.26]], "hardest_pull_eV_per_Å": 7.47, "at_a_rise_of_Å": 0.62, "as_NH_comes_clear": {"angle_from_the_normal_deg": 23, "kinetic_energy_of_its_sideways_motion_eV": 0.22, "kinetic_energy_of_its_rotation_and_vibration_eV": 0.06, "kinetic_energy_of_the_slab_eV": 1.81, "largest_move_of_an_atom_of_the_slab_Å": 1.58}}, "tests_of_the_method": {"The frozen removal energy in r²SCAN on a shifted 2×2 mesh": {"eV": 7.62, "difference_eV": 0.0, "difference_%": 0.0}}, "structure": {"about": "In Å, with atoms counted from 0.", "cell": [[13.158, 0.0, 0.0], [-6.579, 11.395, 0.0], [0.0, 0.0, 22.3]], "symbols": ["Si", "Si", "Si", "Si", "Si", "Si", "Si", "Si", "Si", "N", "N", "N", "N", "N", "N", "N", "N", "N", "N", "N", "N", "Si", "Si", "Si", "Si", "Si", "Si", "Si", "Si", "Si", "N", "N", "N", "N", "N", "N", "N", "N", "N", "N", "N", "N", "Si", "Si", "Si", "Si", "Si", "Si", "Si", "Si", "Si", "N", "N", "N", "N", "N", "N", "N", "N", "N", "N", "N", "N", "Si", "Si", "Si", "Si", "Si", "Si", "Si", "Si", "Si", "N", "N", "N", "N", "N", "N", "N", "N", "N", "N", "N", "N", "Si", "Si", "Si", "Si", "Si", "Si", "Si", "Si", "Si", "N", "N", "N", "N", "N", "N", "N", "N", "N", "N", "N", "N", "H", "H", "H", "H", "H", "H", "H", "H", "H", "H", "H", "H", "H", "H", "H", "H", "H", "H", "H", "H", "H", "H", "H", "H", "H", "H", "H", "F", "F", "F", "F", "F", "F", "F", "F", "F"], "positions": [[1.52, 2.207, 3.197], [1.52, 9.804, 3.197], [8.099, 6.006, 3.197], [3.908, 4.011, 3.197], [10.487, 0.212, 3.197], [-2.672, 7.809, 3.197], [1.152, 5.177, 3.197], [7.731, 1.378, 3.197], [7.731, 8.975, 3.197], [2.193, 3.798, 3.197], [8.772, 0.0, 3.197], [-4.386, 7.597, 3.197], [-0.203, 9.989, 3.197], [6.376, 6.19, 3.197], [-0.203, 2.392, 3.197], [4.609, 2.426, 3.197], [4.609, 10.023, 3.197], [-1.97, 6.225, 3.197], [-4.406, 10.375, 3.197], [2.173, 6.577, 3.197], [8.752, 2.779, 3.197], [5.059, 1.591, 4.649], [5.059, 9.188, 4.649], [-1.52, 5.39, 4.649], [-3.908, 11.183, 4.649], [2.672, 7.384, 4.649], [9.251, 3.586, 4.649], [-1.152, 10.017, 4.649], [5.427, 6.218, 4.649], [-1.152, 2.42, 4.649], [4.386, 0.0, 4.649], [4.386, 7.597, 4.649], [-2.193, 3.798, 4.649], [0.203, 5.205, 4.649], [6.782, 1.406, 4.649], [6.782, 9.003, 4.649], [1.97, 1.372, 4.649], [1.97, 8.969, 4.649], [8.549, 5.171, 4.649], [4.406, 4.818, 4.649], [10.985, 1.02, 4.649], [-2.173, 8.617, 4.649], [1.51, 2.211, 6.091], [1.51, 9.808, 6.09], [8.089, 6.01, 6.09], [3.909, 4.0, 6.091], [10.489, 0.202, 6.091], [-2.669, 7.799, 6.09], [1.159, 5.184, 6.09], [7.739, 1.386, 6.09], [7.739, 8.983, 6.091], [2.193, 3.798, 6.103], [8.772, 0.0, 6.103], [-4.386, 7.597, 6.103], [-0.219, 9.982, 6.104], [6.36, 6.183, 6.105], [-0.219, 2.385, 6.105], [4.623, 2.416, 6.105], [4.623, 10.013, 6.104], [-1.956, 6.215, 6.104], [-4.404, 10.393, 6.105], [2.174, 6.594, 6.104], [8.753, 2.796, 6.104], [5.077, 1.589, 7.57], [5.076, 9.185, 7.57], [-1.503, 5.387, 7.57], [-3.914, 11.199, 7.57], [2.664, 7.4, 7.57], [9.243, 3.602, 7.57], [-1.162, 10.003, 7.57], [5.417, 6.204, 7.57], [-1.162, 2.406, 7.57], [4.386, 0.0, 7.677], [4.386, 7.597, 7.677], [-2.193, 3.798, 7.676], [0.214, 5.17, 7.536], [6.793, 1.371, 7.536], [6.793, 8.968, 7.536], [1.995, 1.399, 7.536], [1.995, 8.996, 7.536], [8.574, 5.198, 7.536], [4.37, 4.827, 7.536], [10.949, 1.028, 7.536], [-2.209, 8.625, 7.536], [1.546, 2.218, 8.98], [1.546, 9.815, 8.98], [8.124, 6.017, 8.98], [3.885, 4.028, 8.98], [10.465, 0.229, 8.98], [-2.694, 7.826, 8.98], [1.149, 5.149, 8.979], [7.728, 1.351, 8.979], [7.728, 8.948, 8.979], [2.193, 3.798, 9.135], [8.773, 0.0, 9.135], [-4.386, 7.597, 9.135], [-0.141, 9.947, 8.944], [6.438, 6.149, 8.944], [-0.141, 2.35, 8.944], [4.615, 2.501, 8.944], [4.615, 10.098, 8.944], [-1.965, 6.299, 8.944], [-4.475, 10.343, 8.944], [2.105, 6.545, 8.944], [8.684, 2.746, 8.944], [4.546, 1.866, 2.36], [4.546, 9.463, 2.36], [-2.033, 5.664, 2.36], [-3.89, 10.602, 2.359], [2.69, 6.803, 2.359], [9.268, 3.005, 2.359], [-0.657, 10.323, 2.36], [5.922, 6.525, 2.36], [-0.657, 2.727, 2.36], [1.971, 1.461, 2.0], [1.971, 9.058, 2.0], [8.55, 5.26, 2.0], [4.328, 4.775, 2.0], [10.907, 0.976, 2.0], [-2.251, 8.573, 2.0], [0.28, 5.159, 2.0], [6.859, 1.361, 2.0], [6.859, 8.958, 2.0], [4.643, 1.978, 9.814], [4.64, 9.573, 9.814], [-1.939, 5.775, 9.814], [-4.035, 10.629, 9.814], [2.547, 6.829, 9.813], [9.124, 3.032, 9.814], [-0.609, 10.185, 9.814], [5.971, 6.391, 9.813], [-0.608, 2.59, 9.813], [2.047, 1.398, 10.263], [2.047, 8.996, 10.263], [8.625, 5.197, 10.263], [4.343, 4.872, 10.263], [10.923, 1.074, 10.263], [-2.236, 8.67, 10.263], [0.192, 5.122, 10.264], [6.771, 1.324, 10.264], [6.771, 8.922, 10.264]], "held_atoms": [0, 1, 2, 3, 4, 5, 6, 7, 8, 9, 10, 11, 12, 13, 14, 15, 16, 17, 18, 19, 20, 21, 22, 23, 24, 25, 26, 27, 28, 29, 30, 31, 32, 33, 34, 35, 36, 37, 38, 39, 40, 41, 105, 106, 107, 108, 109, 110, 111, 112, 113, 114, 115, 116, 117, 118, 119, 120, 121, 122], "kicked_atoms": [96, 129], "direction_of_the_kick": [-0.742, 0.191, 0.643], "moves_of_over_0.2_Å_by_the_end_of_the_trial_at_11.63_eV": {"N 83": [0.13, -0.1, 0.12], "Si 85": [-0.56, 0.09, -0.27], "Si 88": [-0.26, -0.08, -0.02], "N 94": [-0.28, -0.09, -0.08], "N 96": [-2.92, 2.77, 3.96], "N 101": [-0.11, -0.21, 0.02], "H 123": [0.27, 0.18, 0.06], "H 124": [-0.33, -0.1, -0.07], "H 125": [-0.16, -0.26, 0.0], "H 126": [-0.79, 0.35, -0.03], "H 129": [-2.57, 1.49, 2.98], "H 131": [-0.08, -0.31, -0.07], "F 132": [-0.45, 0.06, 0.05], "F 133": [-1.57, 0.08, -0.24], "F 136": [-0.31, -0.1, 0.01], "F 137": [0.1, -0.42, 0.22]}}, "run_times": ["r²SCAN relaxation in VASP (141 atoms): 1,030 s on 32 vCPUs (AMD EPYC).", "single point in VASP (r²SCAN), 7 runs (139 to 141 atoms): 100 to 322 s each on 32 vCPUs (AMD EPYC, Intel Xeon).", "single points of a free atom or molecule in VASP, in several spin states (r²SCAN), 4 runs (2 atoms): 47 to 79 s each on 16 vCPUs (AMD EPYC, Intel Xeon).", "a leg of a r²SCAN trajectory in VASP, 13 runs (141 atoms): 852 to 5,388 s each on 32 vCPUs (AMD EPYC, Intel Xeon).", "single points in VASP (r²SCAN, r²SCAN+rVV10, PBEsol, RPBE), 2 runs (139 to 141 atoms): 120 to 121 s each on 32 vCPUs (AMD EPYC, Intel Xeon).", "single points of a free atom or molecule in VASP, in several spin states (r²SCAN, r²SCAN+rVV10, PBEsol, RPBE) (2 atoms): 114 s on 16 vCPUs (AMD EPYC).", "r²SCAN single point in VASP, with Bader's charges by critic2 (141 atoms): 157 s on 32 vCPUs (AMD EPYC).", "single points in VASP (r²SCAN, HSE06), 2 runs (139 to 141 atoms): 552 to 842 s each on 32 vCPUs (AMD EPYC).", "single points of a free atom or molecule in VASP, in several spin states (r²SCAN, HSE06) (2 atoms): 69 s on 16 vCPUs (Intel Xeon)."]}